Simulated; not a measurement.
{"formula": "ScIn2Al", "space_group": "P4/mmm", "property": "Bader charges", "method": {"name": "r²SCAN, with Bader's analysis of the density", "program": "our DFT code", "known_error": "In our tests on over 100 crystals, our DFT code's and VASP's mean charges of an element differed by 0.01 e in the median, and by about 0.3 e at most, in perchlorates, where our DFT code's match a calculation with all the electrons."}, "notes": ["A Bader charge is not an oxidation state: in a salt it's usually smaller, and in an alloy it also counts how the atoms share the space.", "Our own script averages the atoms' charges, and gives any maximum of the density on a bond between two like atoms of a non-metal or metalloid to those atoms.", "Electrons between the atoms, as in an electride, count as an atom's unless the density has a maximum there."], "values": {"mean_charges_e": {"Sc": 1.35, "In": -0.6, "Al": -0.14}, "mean_basin_volumes_Å3": {"Sc": 12.6, "In": 25.0, "Al": 20.1}}, "structure": {"cell": {"a": 4.354, "c": 4.358}, "sites": [["Sc", "1a", 0, 0, 0], ["In", "2e", 0, 0.5, 0.5], ["Al", "1c", 0.5, 0.5, 0]], "relaxed_in": "r²SCAN", "starting_structure": "a calculated one from the Alexandria database"}, "ground_state": {"method": "r²SCAN", "program": "our DFT code", "energy_above_hull_meV_per_atom": 57, "magnetic_order": "none"}, "run_times": {"this_property": ["Our DFT code, r²SCAN single point with Bader charges (4 atoms, 2,420 k-points): 12 s on 4 vCPUs (AMD EPYC)."]}}